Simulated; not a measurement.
{"property": "hyperfine couplings of a paramagnetic defect, as ESR and ENDOR would see them", "host": "α-Al₂O₃", "formula": "Al2O3", "defect": "Sb on a site of Al", "symbol": "Sb_Al", "charge": 1, "spin_S": "1/2", "method": "Every coupling is calculated by DFT, and not measured, in the plane-wave PAW program VASP 6.6.1 (a patched build), with the tensors as in Szász, Hornos, Marsman and Gali (Phys. Rev. B 88, 075202). Each is under its method's name: the screened hybrid HSE06; DD-PBE0, an unscreened hybrid with a share of 1/ε∞ = 0.322 of exact exchange (with ε∞ from r²SCAN in our DFT code); the meta-GGA r²SCAN; or the GGA PBEsol. With less exact exchange a trapped carrier tends to spread further. The cell has 190 sites, on r²SCAN's lattice from our DFT code, with the Γ point alone, a cutoff of 400 eV and the PAW files Al_GW, O and Sb_d_GW. The starting structure and the spin came from an earlier search over sites, shapes and spins, in r²SCAN and HSE06 in our DFT code. HSE06 relaxed it at that spin, aiming at forces under 0.05 eV/Å. Each method was then made self-consistent at that one structure and spin, from HSE06's orbitals. The contact term includes VASP's perturbative term for the core's polarisation at O, which VASP finds with a GGA's potential in every method. It leaves out the frozen core's polarisation at Al and Sb. The calculation is scalar-relativistic, with no spin–orbit coupling, and so has no g shift and no orbital term. It has no vibrations either. Nuclear spins, moments and abundances are from EasySpin's table, after Stone (IAEA INDC(NDS)-0658 and 0650).", "lab_check": "For nuclei other than transition-metal guests' own, the method passed its check against 73 measured couplings of 45 centres: HSE06's median error in a coupling's size was 7%, with 65 within 30%. DD-PBE0's was 7%, r²SCAN's 10% and PBEsol's 19%. HSE06's median error in 16 measured quadrupole couplings' sizes was 8%, and 58 of 71 centres had the point group of their source's model. Signs weren't checked, and many of the measured values were read from abstracts or from others' tables. Another 8 measured centres have no finished calculation.", "known_error": "In tests in HSE06 on a few centres, the largest coupling of the atom with the most spin changed by up to 7% in a cell twice as large (5 centres, in SiC, AlN, Si₃N₄ and HfO₂), by up to 3% with a higher cutoff and finer grids (9 centres), and by under 1% when relaxed further (10). In the first two of those tests, weaker couplings changed by up to 11% and 6%. All of those were at the Γ point. For five more centres in smaller cells of InGaZnO₄, In₂O₃ and ZnO, three of them at a mean-value point, the higher cutoff and finer grids changed none by over 4%. In narrower gaps the spin reaches further, and the errors are larger: for Se⁺ in Si, in PBEsol, 512 sites on a mesh changed the nearest Si's coupling by about 20%, and a weaker one by over a factor of two. Each PAW file was tested on a few small radicals or free ions, against all-electron X2C in PySCF in the same functional, with the coupling's operator by our own code. Each isotope below has VASP's error in a for the worst test with s-like spin, and for the worst with pure p or d spin, whose a comes from polarisation alone, where there was such a test. Those errors are percentages of the all-electron HSE06 value, and a positive one lies on the side away from zero. With p or d spin, much of r²SCAN's and PBEsol's difference from HSE06 in a is this error in the core's treatment, so b and the atoms' spins compare the functionals more fairly. The field gradients weren't tested in that way. Quadrupole couplings of B, Zn, Ga, Ge and In may be somewhat off. Searching 47 defects again, with three times the random moves, found a state that was over 0.1 eV lower at 5 of their 154 stable charges (3%), all in oxides.", "definitions": "Couplings are for H = S·A·I, with the state's whole spin S, and include the sign of the isotope's magnetic moment. The isotropic part a is the contact term. The axial part b is half of the dipolar principal value of largest size, so an axial tensor has a + 2b along its axis and a − b across it. At g = 2, 28.0 MHz splits a line by 1 mT. Vzz is the electric field gradient's principal value of largest size, and η is |Vxx − Vyy|/|Vzz|. In the methods other than HSE06, b and Vzz are from the principal values whose axes lie nearest to HSE06's. An atom's spin is the net spin, in electrons, of all the space that is nearer to it than to any other atom, so a vacancy's is shared among its neighbours. The parts by angular momentum are those within its PAW sphere, which misses much of a diffuse orbital and can take in some of a neighbour's. Places are in Å from the defect's middle. They and the axes are in the Cartesian frame of the primitive cell below. A small v is a vacancy.", "notes": ["In the search this charge was never the lowest, at any Fermi level in the gap, so it would be seen only out of equilibrium, as after light or irradiation.", "The quadrupole coupling of Al may be somewhat too small, through its PAW file."], "structure_in_HSE06": {"in_words": "One Sb lies on a 6-fold site of Al, with 6 O at 2.03 to 2.11 Å.", "atoms_as_element_x_y_z_spin": ["Sb 0.00 0.00 0.00 0.34", "O -1.04 -1.60 0.72 0.16", "O 1.90 -0.10 0.72 0.16", "O -0.86 1.70 0.72 0.16", "O 0.78 -1.27 -1.48 0.04", "O -1.49 -0.04 -1.48 0.04", "O 0.71 1.31 -1.48 0.04"]}, "spin_on_all_atoms_by_element": {"HSE06": {"Al": 0.0, "O": 0.66, "Sb": 0.34}, "DD-PBE0": {"Al": 0.0, "O": 0.66, "Sb": 0.34}, "r²SCAN": {"Al": 0.0, "O": 0.66, "Sb": 0.34}, "PBEsol": {"Al": 0.01, "O": 0.68, "Sb": 0.31}}, "isotopes": {"¹²¹Sb": {"I": "5/2", "γ/2π_MHz/T": 10.255, "Q_barn": -0.543, "natural_abundance_percent": 57.21, "tests_on_radicals": {"with s-like spin": {"all_electron_a_in_HSE06_MHz": 2781, "VASP's_error_percent": {"HSE06": 3, "r²SCAN": -2, "PBEsol": 7}}, "with pure p spin": {"all_electron_a_in_HSE06_MHz": -213, "VASP's_error_percent": {"HSE06": 0, "r²SCAN": 128, "PBEsol": -37}}, "VASP's_error_in_b_in_HSE06_percent": 0}}, "¹⁷O": {"I": "5/2", "γ/2π_MHz/T": -5.774, "Q_barn": -0.0256, "natural_abundance_percent": 0.038, "tests_on_radicals": {"with s-like spin": {"all_electron_a_in_HSE06_MHz": -275, "VASP's_error_percent": {"HSE06": 3, "r²SCAN": 15, "PBEsol": 6}}, "with pure p spin": {"all_electron_a_in_HSE06_MHz": -58.8, "VASP's_error_percent": {"HSE06": 5, "r²SCAN": 69, "PBEsol": 19}}, "VASP's_error_in_b_in_HSE06_percent": 2}}, "²⁷Al": {"I": "5/2", "γ/2π_MHz/T": 11.103, "Q_barn": 0.1466, "natural_abundance_percent": 100.0, "tests_on_radicals": {"with s-like spin": {"all_electron_a_in_HSE06_MHz": 640, "VASP's_error_percent": {"HSE06": -1, "r²SCAN": -5, "PBEsol": 0}}, "with pure p spin": {"all_electron_a_in_HSE06_MHz": -118, "VASP's_error_percent": {"HSE06": 4, "r²SCAN": 11, "PBEsol": -4}}, "VASP's_error_in_b_in_HSE06_percent": 0}}}, "about_the_shells": "No symmetry was imposed on the runs. The approximate point group has those of the crystal's operations that keep the nearby atoms within 0.07 Å (0.2 Å in a flexible network, if its bonds match), and the main spins and their couplings within 15%, in HSE06 or on a mesh if one was run. Spins and tensors are averaged over it, since the supercell and its k-point often have less symmetry than the defect. Where they split like nuclei by more than that, the group found is too low. A shell is the nuclei of one element that lie about as far from the defect's middle and whose principal values match within about 5% of the largest, by symmetry or by chance. Its values are their mean, and its place, neighbours and axis are those of one of them. Only the defect's own atoms, those with the most spin and the most strongly coupled are given, and none that lies nearly as close to the defect's image in the next cell. The values are for one frozen structure, whose spin can be gathered on fewer atoms than ESR finds. A real centre that hops or tunnels between like distortions shows their average, and one on another of the host's sites may differ.", "approximate_point_group": "C3", "shells": [{"nucleus": "¹²¹Sb", "count": 1, "role": "the defect's own and the one with the most spin in HSE06", "place_Å": "0.00 0.00 0.00", "neighbours": "6 O at 2.03 to 2.11 Å", "spin_on_each_atom": {"HSE06": 0.337, "DD-PBE0": 0.341, "r²SCAN": 0.335, "PBEsol": 0.312}, "spin_in_its_sphere_in_HSE06": {"s": 0.373, "p": 0.005, "d": -0.003, "f": 0.01}, "isotropic_a_MHz": {"HSE06": 17241, "DD-PBE0": 17543, "r²SCAN": 17553, "PBEsol": 15817}, "axial_b_MHz": {"HSE06": 52.0, "DD-PBE0": 57.0, "r²SCAN": 52.5, "PBEsol": 33.7}, "principal_values_in_HSE06_MHz": [17345, 17189, 17189], "quadrupole_coupling_eQVzz/h_MHz": {"HSE06": 2.99, "DD-PBE0": 8.21, "r²SCAN": 11.2, "PBEsol": -14.0}, "η_in_HSE06": 0.0}, {"nucleus": "¹⁷O", "count": 3, "place_Å": "-0.86 1.70 0.72", "from_the_nearest_atom_with_the_most_spin_Å": 2.04, "neighbours": "3 Al at 1.85 to 1.97 Å and 1 Sb at 2.04 Å", "spin_on_each_atom": {"HSE06": 0.157, "DD-PBE0": 0.159, "r²SCAN": 0.157, "PBEsol": 0.152}, "spin_in_its_sphere_in_HSE06": {"s": 0.014, "p": 0.13}, "isotropic_a_MHz": {"HSE06": -121, "DD-PBE0": -126, "r²SCAN": -125, "PBEsol": -103}, "core's_part_of_a_in_HSE06_MHz": 21.2, "axial_b_MHz": {"HSE06": -27.4, "DD-PBE0": -27.9, "r²SCAN": -27.3, "PBEsol": -25.4}, "principal_values_in_HSE06_MHz": [-176, -93.8, -93.7], "axis_of_b_in_HSE06": "-0.43 0.89 0.13", "quadrupole_coupling_eQVzz/h_MHz": {"HSE06": 2.7, "DD-PBE0": 2.72, "r²SCAN": 2.6, "PBEsol": 2.53}, "η_in_HSE06": 0.74}, {"nucleus": "¹⁷O", "count": 3, "place_Å": "-1.49 -0.04 -1.48", "from_the_nearest_atom_with_the_most_spin_Å": 2.11, "neighbours": "3 Al at 1.89 to 2.03 Å and 1 Sb at 2.11 Å", "spin_on_each_atom": {"HSE06": 0.044, "DD-PBE0": 0.043, "r²SCAN": 0.044, "PBEsol": 0.049}, "spin_in_its_sphere_in_HSE06": {"s": 0.003, "p": 0.036}, "isotropic_a_MHz": {"HSE06": -28.9, "DD-PBE0": -28.9, "r²SCAN": -30.5, "PBEsol": -28.7}, "core's_part_of_a_in_HSE06_MHz": 5.9, "axial_b_MHz": {"HSE06": -7.84, "DD-PBE0": -7.74, "r²SCAN": -7.74, "PBEsol": -8.15}, "principal_values_in_HSE06_MHz": [-44.6, -21.1, -21.0], "axis_of_b_in_HSE06": "0.55 0.15 0.82", "quadrupole_coupling_eQVzz/h_MHz": {"HSE06": 2.72, "DD-PBE0": 2.74, "r²SCAN": 2.62, "PBEsol": 2.53}, "η_in_HSE06": 0.72}, {"nucleus": "¹⁷O", "count": 3, "place_Å": "3.89 -1.41 0.70", "from_the_nearest_atom_with_the_most_spin_Å": 4.2, "neighbours": "4 Al at 1.84 to 2.00 Å", "spin_on_each_atom": {"HSE06": 0.007, "DD-PBE0": 0.007, "r²SCAN": 0.008, "PBEsol": 0.009}, "spin_in_its_sphere_in_HSE06": {"s": 0.001, "p": 0.005}, "isotropic_a_MHz": {"HSE06": -6.07, "DD-PBE0": -5.95, "r²SCAN": -6.82, "PBEsol": -6.78}, "core's_part_of_a_in_HSE06_MHz": 0.81, "axial_b_MHz": {"HSE06": -1.23, "DD-PBE0": -1.18, "r²SCAN": -1.35, "PBEsol": -1.42}, "principal_values_in_HSE06_MHz": [-8.52, -4.87, -4.81], "axis_of_b_in_HSE06": "0.77 -0.62 -0.15", "quadrupole_coupling_eQVzz/h_MHz": {"HSE06": 2.13, "DD-PBE0": 2.13, "r²SCAN": 2.01, "PBEsol": 1.98}, "η_in_HSE06": 0.93}, {"nucleus": "²⁷Al", "count": 3, "place_Å": "-0.02 2.86 -0.63", "from_the_nearest_atom_with_the_most_spin_Å": 2.93, "neighbours": "6 O at 1.81 to 1.98 Å", "spin_on_each_atom": {"HSE06": -0.001, "DD-PBE0": -0.001, "r²SCAN": -0.001, "PBEsol": -0.001}, "spin_in_its_sphere_in_HSE06": {"p": -0.001}, "isotropic_a_MHz": {"HSE06": -3.89, "DD-PBE0": -4.06, "r²SCAN": -3.73, "PBEsol": -3.48}, "axial_b_MHz": {"HSE06": 0.37, "DD-PBE0": 0.38, "r²SCAN": 0.36, "PBEsol": 0.35}, "principal_values_in_HSE06_MHz": [-4.45, -4.09, -3.15], "axis_of_b_in_HSE06": "0.08 0.90 -0.43", "quadrupole_coupling_eQVzz/h_MHz": {"HSE06": -3.65, "DD-PBE0": -3.7, "r²SCAN": -3.5, "PBEsol": -3.5}, "η_in_HSE06": 0.4}, {"nucleus": "²⁷Al", "count": 3, "place_Å": "-2.46 1.40 1.59", "from_the_nearest_atom_with_the_most_spin_Å": 3.25, "neighbours": "6 O at 1.84 to 1.98 Å", "spin_on_each_atom": {"HSE06": 0.0, "DD-PBE0": 0.0, "r²SCAN": 0.0, "PBEsol": 0.001}, "isotropic_a_MHz": {"HSE06": -3.3, "DD-PBE0": -3.59, "r²SCAN": -3.24, "PBEsol": -2.35}, "axial_b_MHz": {"HSE06": 0.47, "DD-PBE0": 0.46, "r²SCAN": 0.44, "PBEsol": 0.48}, "principal_values_in_HSE06_MHz": [-4.16, -3.39, -2.36], "quadrupole_coupling_eQVzz/h_MHz": {"HSE06": 2.57, "DD-PBE0": 2.59, "r²SCAN": 2.46, "PBEsol": 2.47}, "η_in_HSE06": 0.5}, {"nucleus": "²⁷Al", "count": 1, "place_Å": "0.00 0.00 -2.86", "from_the_nearest_atom_with_the_most_spin_Å": 2.86, "neighbours": "6 O at 1.83 to 2.03 Å", "spin_on_each_atom": {"HSE06": -0.001, "DD-PBE0": -0.001, "r²SCAN": -0.001, "PBEsol": -0.001}, "isotropic_a_MHz": {"HSE06": -2.51, "DD-PBE0": -2.53, "r²SCAN": -2.48, "PBEsol": -2.5}, "axial_b_MHz": {"HSE06": 0.34, "DD-PBE0": 0.34, "r²SCAN": 0.33, "PBEsol": 0.33}, "principal_values_in_HSE06_MHz": [-2.85, -2.85, -1.82], "axis_of_b_in_HSE06": "0.00 0.00 1.00", "quadrupole_coupling_eQVzz/h_MHz": {"HSE06": 4.79, "DD-PBE0": 4.86, "r²SCAN": 4.57, "PBEsol": 4.54}, "η_in_HSE06": 0.0}, {"nucleus": "²⁷Al", "count": 3, "place_Å": "-0.02 2.80 2.06", "from_the_nearest_atom_with_the_most_spin_Å": 3.47, "neighbours": "6 O at 1.83 to 2.00 Å", "spin_on_each_atom": {"HSE06": 0.0, "DD-PBE0": 0.0, "r²SCAN": 0.0, "PBEsol": 0.001}, "isotropic_a_MHz": {"HSE06": -2.03, "DD-PBE0": -2.27, "r²SCAN": -2.04, "PBEsol": -1.21}, "axial_b_MHz": {"HSE06": 0.5, "DD-PBE0": 0.49, "r²SCAN": 0.47, "PBEsol": 0.49}, "principal_values_in_HSE06_MHz": [-2.74, -2.32, -1.03], "axis_of_b_in_HSE06": "0.36 0.65 0.67", "quadrupole_coupling_eQVzz/h_MHz": {"HSE06": -3.38, "DD-PBE0": -3.41, "r²SCAN": -3.24, "PBEsol": -3.25}, "η_in_HSE06": 0.8}], "agreement_between_methods": {"about": "Each is against HSE06. The overlap is 1 − Σ|s − s′|/Σ(|s| + |s′|) over all atoms, and is 1 where their spins are the same. The counts and the mean are over the shells above that have a principal value of 5 MHz or more in HSE06, and the mean is of the changes' sizes, in the principal value whose axis lies nearest to that of HSE06's largest.", "DD-PBE0": {"overlap_of_the_atoms'_spins": 0.99, "shells_with_the_same_sign_of_a": "4 of 4", "same_strongest_shell": true, "mean_change_in_the_largest_principal_value_percent": 2}, "r²SCAN": {"overlap_of_the_atoms'_spins": 0.99, "shells_with_the_same_sign_of_a": "4 of 4", "same_strongest_shell": true, "mean_change_in_the_largest_principal_value_percent": 5}, "PBEsol": {"overlap_of_the_atoms'_spins": 0.96, "shells_with_the_same_sign_of_a": "4 of 4", "same_strongest_shell": true, "mean_change_in_the_largest_principal_value_percent": 9}}, "host_crystal": {"space_group": "R-3c", "primitive_cell_Å": ["-4.7596 0.0000 0.0000", "2.3798 -4.1219 0.0000", "-2.3798 1.3740 4.3321"], "supercell_matrix": [[-2, -3, -1], [0, 2, -1], [3, 0, -1]], "nearest_image_Å": 12.7}, "run_times": ["a rough start in PBEsol or PBEsol+U, an HSE06 relaxation, and the couplings in HSE06 and then in the three other methods, in VASP (190 atoms): 4,965 s on 16 vCPUs (Intel Xeon)."]}